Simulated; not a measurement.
{"formula": "MgHf2Zn6", "space_group": "P6/mmm", "property": "optical response and colour of a metal", "method": {"name": "r²SCAN", "program": "dft", "known_error": "In our tests on 21 metals, its reflectance near 633 nm missed the measured one by 4 percentage points in the median, but by 19 to 28 in copper, TiN and AuAl₂, and in an earlier test by 38 in VN."}, "notes": ["The spectrum is that of independent particles, without local fields or spin–orbit coupling. The free electrons' damping isn't calculated, but taken as 0.1 eV. The transitions between bands are smeared by 0.1 eV, and their lifetimes, which would smooth peaks and dips, are left out.", "A reflectance is a flat surface's at normal incidence, and the colour is that of its mirror reflection in daylight. They and ε are means over polarisations. The film is free-standing and has that mean ε, and the sunlight is AM1.5G. The sphere is far smaller than the wavelength, and a value for a range is a mean over photon energy.", "These are the figures of the magnetic order that is given, and can change much with that order. The plasma energy and colour can be far off if the moments are false.", "The lowest plasmon is taken as the first energy at which ε₁ rises through zero with an ε₂ under 2, or under 5 if that zero is sharp. The strongest peak of energy loss can lie far higher. Over 8 eV ε₁ often grazes zero, so the plasmon can be many eV wide, and another zero could have counted. Its energy hasn't been tested against measurement."], "caution": "The crystal's structure or ground state is in some doubt; see the notes after the results.", "values": {"unscreened_plasma_energy_of_free_electrons_eV": 4.08, "least_unscreened_plasma_energy_over_polarisations_eV": 3.45, "polarisation_of_plasmon_and_onset": "along c", "lowest_plasmon_eV": 14.96, "interband_onset_eV": null, "reflectance_percent": {"450 nm": 52, "550 nm": 56, "633 nm": 57, "650 nm": 57}, "permittivity_at_633_nm": {"ε1": -2.5, "ε2": 21}, "interband_ε2": {"0.5 eV": 67, "0.75 eV": 37, "1 eV": 36, "1.25 eV": 36, "1.5 eV": 26, "2 eV": 21, "3 eV": 14, "5 eV": 8.0}, "plasmonic_quality_−ε1/ε2_at_633_nm": 0.12, "colour_CIELAB": {"L*": 80, "a*": 0, "b*": 3, "C*": 3}, "sunlight_absorbed_by_an_opaque_piece_percent": 39, "daylight_through_a_10_nm_film_percent": 24, "width_of_hyperbolic_range_eV": 0.0, "absorption_of_a_small_sphere_in_water_um2_per_um3": {"400 to 700 nm": 16, "700 to 1350 nm": 4.8}, "mean_interband_ε2_from_800_to_2500_nm": 37}, "structure": {"cell": {"a": 7.464, "c": 3.08}, "sites": [["Mg", "1a", 0, 0, 0], ["Hf", "2c", "1/3", "2/3", 0], ["Zn", "6k", 0.3346, 0, 0.5]], "relaxed_in": "r²SCAN", "starting_structure": "a calculated one from the Alexandria database"}, "ground_state": {"method": "r²SCAN", "program": "dft", "energy_above_hull_meV_per_atom": 37, "magnetic_order": "antiferromagnetic", "kind_of_order_is_decided_in_this_method": false}, "notes_on_the_results": {"notes": ["The free electrons' plasma energy is 4.08 eV (3.4 across c and 5.1 along c). The plasmon is given for light polarised along c, where the crystal conducts best. With the transitions between bands, the lowest plasmon lies at 14.96 eV, where that polarisation's ε₁ rises through zero and ε₂, with the free electrons' part, is 0.50.", "For light polarised along c, the ε₂ of the transitions between bands is already over 1 at 0.3 eV, the lowest energy that is looked at, so no onset is given. A clear window, in which it stays under 1 just above the plasmon, is looked for only where the plasmon lies under 5 eV.", "At 633 nm, depending on the polarisation, it reflects 55% across c and 61% along c, a contrast of 6 points.", "The absorption of a small sphere of it in water has no strong, clear peak between 0.5 and 5 eV, but rises to 65 μm² per μm³ by 5 eV. The sphere's plasmon needs ε₁ near −3.5 and a small ε₂.", "From 0.86 eV to 1.15 eV, ε₁ is negative for one polarisation and positive for another, and that is the widest of several such stretches. But to count as hyperbolic it has to be larger in size than ε₂ in both, and no such range is 0.05 eV wide. Within that stretch it comes nearest at 0.96 eV, where ε is 5.5 + 37i across c and −23 + 37i along c.", "The remaining notes are on the crystal's structure and ground state.", "The magnetic order is undecided, since the lowest states are too close to rank with confidence. Only some starts reach its moments, and DFT often gives such a metal moments that the real one lacks, so this one's may not be real."]}, "run_times": {"this_property": ["r²SCAN single point with independent-particle optics (9 atoms, 784 k-points, 124 bands, k·p interpolation between the k-points, spin-polarised): 6.0 min on 4 vCPUs (Intel Xeon)."]}}